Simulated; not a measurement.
{"formula": "C10H8N8Pt", "space_group": "C2/c", "property": "orbital make-up of the electronic states", "method": {"name": "r²SCAN+rVV10, with Löwdin's projections of the states", "program": "our DFT code", "known_error": "In our tests on 61 crystals, our DFT code and VASP agreed within 0.05 eV on a centre and 1 point on a share nine times in ten, but another choice of orbitals often changes a share by 10 to 60% of itself, and typically moves a centre by 0.1 eV, or by 0.3 for an early metal's d and 0.7 for a metal's p."}, "notes": ["Our DFT code projects the states on free atoms' orbitals, made orthogonal by Löwdin's method, and our own script averages over energy, so counts and shares are approximate.", "A shell's centre is the mean energy of the middle 80% of its filled states, over all its element's atoms, and its marks are the means around their 10% and 90% points. Its count includes its share of the bonds, so a formally empty shell has one too.", "What a shell has below the lowest energy that is counted, as in the 2s bands of N, O and F, is left out, so its count can be short.", "Energies are from the valence-band top, and states are counted down to −12 eV. A shell may have gaps between its marks, so its centre is a mean and needn't be a level. Weight in a distant band can pull a mark far out, and the centre too.", "The shares of the highest filled and the lowest empty state are means over any states that are degenerate with them. Those within 0.3 eV can differ, since a flatter band nearby can outweigh that state.", "The rest of the states lies in shells that aren't named, such as most elements' outer s, or in no orbital, as between the atoms. Most metals' empty p shells aren't projected on, so their neighbours' counts and shares take in part of that weight.", "These states are calculated without spin–orbit coupling, which would split Pt 5d.", "The remaining notes are on the crystal's structure and ground state.", "r²SCAN makes azides too stable beside N₂. So an azide can seem stable though the real one would release energy by giving off N₂.", "In a crystal of molecules, the gap in r²SCAN+rVV10 was typically 35 to 45% narrower than by G₀W₀ in our tests."], "structure": {"cell": {"a": 10.869, "b": 15.267, "c": 6.897, "beta": 95.57}, "sites": [["Pt", "4e", 0, 0.1063, 0.25], ["C", "8f", 0.0645, 0.0747, 0.7903], ["C", "8f", 0.1371, 0.1491, 0.8239], ["C", "8f", 0.1941, 0.4431, 0.0561], ["C", "8f", 0.2303, 0.0152, 0.4051], ["C", "8f", 0.241, 0.36, 0.0986], ["N", "8f", 0.0633, 0.3284, 0.4972], ["N", "8f", 0.0888, 0.2645, 0.422], ["N", "8f", 0.1126, 0.0064, 0.3294], ["N", "8f", 0.1239, 0.1991, 0.3464], ["H", "8f", 0.0987, 0.2134, 0.7891], ["H", "8f", 0.0995, 0.4521, -0.0047], ["H", "8f", 0.1828, 0.3028, 0.074], ["H", "8f", 0.2377, 0.4184, 0.5683]], "relaxed_in": "r²SCAN+rVV10", "starting_structure": "a measured one from the Crystallography Open Database"}, "values": {"filled_shells": {"Pt 5d": {"electrons_per_atom": 8.4, "centre_eV": -2.05, "lower_mark_eV": -6.7, "upper_mark_eV": -0.3}, "C 2p": {"electrons_per_atom": 2.6, "centre_eV": -5.5, "lower_mark_eV": -9.4, "upper_mark_eV": -2.1}, "N 2p": {"electrons_per_atom": 3.2, "centre_eV": -5.11, "lower_mark_eV": -8.4, "upper_mark_eV": -0.6}, "H 1s": {"electrons_per_atom": 0.7, "centre_eV": -6.41, "lower_mark_eV": -9.9, "upper_mark_eV": -4.0}}, "shares_within_0.3_eV_of_the_valence_band_top_percent": {"N 2p": 63, "Pt 5d": 30, "C 2p": 6, "the rest": 1}, "shares_within_0.3_eV_of_the_conduction_band_bottom_percent": {"C 2p": 67, "N 2p": 25, "Pt 5d": 4, "the rest": 4}, "shares_of_the_highest_filled_state_percent": {"N 2p": 63, "Pt 5d": 31, "C 2p": 5, "the rest": 1}, "shares_of_the_lowest_empty_state_percent": {"C 2p": 68, "N 2p": 23, "Pt 5d": 4, "the rest": 4}}, "ground_state": {"method": "r²SCAN+rVV10", "program": "our DFT code", "energy_above_hull_meV_per_atom": 316, "magnetic_order": "none"}, "run_times": {"this_property": ["Our DFT code, r²SCAN+rVV10 single point with density of states (54 atoms, 36 k-points, 392-point k-mesh for the density of states): 69 s on 16 vCPUs (AMD EPYC)."]}}